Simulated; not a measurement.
{"formula": "TlAg3TiTe4", "space_group": "P-43m", "property": "electric field gradients and quadrupole couplings", "method": {"name": "r²SCAN+rVV10", "program": "dft", "known_error": "In our tests on 74 crystals, 83 quadrupole couplings of various elements lay typically 10% from the measured ones, and within 25% four times in five, though small ones can be far off."}, "notes": ["The gradients are for atoms at rest. Vzz is the tensor's principal value of largest size.", "Spin–orbit coupling is left out, which can move the gradients at and beside Tl and Te. In our tests it moved some heavy elements' by next to nothing, and Bi's in Bi₂Se₃ by over half.", "The remaining notes are on the crystal's structure and ground state.", "r²SCAN+rVV10 puts Cu's and Ag's filled d levels too high, so such a compound's gap is typically 0.6 to 1.1 eV too narrow, and can close.", "With spin–orbit coupling a gap in r²SCAN+rVV10 is usually too narrow, so it needn't be nearer the real one than the gap without."], "structure": {"cell": {"a": 6.672}, "sites": [["Tl", "1a", 0, 0, 0], ["Ag", "3c", 0, 0.5, 0.5], ["Ti", "1b", 0.5, 0.5, 0.5], ["Te", "4e", 0.2726, 0.2726, 0.2726]], "relaxed_in": "r²SCAN+rVV10", "starting_structure": "a calculated one from the Open Quantum Materials Database"}, "values": {"sites": {"Tl": {"Vzz_1e21_V_per_m2": 0.0}, "Ag": {"Vzz_1e21_V_per_m2": -2.91, "asymmetry": 0.0, "Vzz_axis": "along ⟨100⟩"}, "Ti": {"Vzz_1e21_V_per_m2": 0.0}, "Te": {"Vzz_1e21_V_per_m2": -4.9, "asymmetry": 0.0}}}, "ground_state": {"method": "r²SCAN+rVV10", "program": "dft", "energy_above_hull_meV_per_atom": 85, "magnetic_order": "none"}, "notes_on_the_results": {"notes": ["Among the atoms of Ag, Vzz lies along 3 different directions.", "By Löwdin's projections, Ag's d orbitals hold 9.88 electrons, and dxy + dx²−y² − (dxz + dyz)/2 − dz² is +0.02, with z along the axis of Vzz. These counts move charge from anions to cations, so they compare only between sites with like neighbours, and to about 0.03 electron. A positive imbalance makes Vzz more positive, but uneven p orbitals, which aren't counted, often outweigh it."]}, "run_times": {"this_property": ["r²SCAN+rVV10 single point with electric field gradients (9 atoms, 128 k-points): 25 s on 4 vCPUs (Intel Xeon).", "r²SCAN+rVV10 single point (9 atoms, 128 k-points): 41 s on 4 vCPUs (Intel Xeon).", "Together these used 4.4 vCPU-minutes."]}}